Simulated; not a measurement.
{"formula": "CaWO4", "space_group": "I4_1/a", "property": "relaxed structure and ground state", "method": {"name": "LDA", "program": "dft", "in_general": "The crystal is relaxed with density functional theory in a plane-wave PAW code, using LDA, the local density approximation, with spin. DFT starts from a learned potential's guess (PET-MAD or PET-OMat) where that lies near the starting structure, and from the starting structure too where the guess goes far. A few collinear magnetic orders are tried wherever a moment survives, and the relaxation keeps the starting symmetry unless such an order lowers it. All this is at 0 K, for perfectly ordered crystals, without zero-point energy, spin–orbit coupling, a Hubbard U or long-range dispersion forces.", "caveats": ["Its PAW files were made for PBE, and in tests two programs' LDA formation energies typically differed by 0.01 eV per atom, and by 0.02 in oxides."]}, "structure": {"origin_choice": 2, "cell": {"a": 5.152, "c": 11.016}, "sites": [["Ca", "4a", 0, 0.25, 0.125], ["W", "4b", 0, 0.25, 0.625], ["O", "16f", 0.162, 0.0091, 0.7136]], "relaxed_in": "LDA", "starting_structure": "a measured one from the Crystallography Open Database", "before_relaxation": {"space_group": "I4_1/a", "origin_choice": 2, "cell": {"a": 5.243, "c": 11.374}, "sites": [["Ca", "4a", 0, 0.25, 0.125], ["W", "4b", 0, 0.25, 0.625], ["O", "16f", 0.1488, 0.0038, 0.7159]]}}, "values": {"volume_Å3_per_atom": 12.18, "density_g_per_cm3": 6.54, "formation_energy_eV_per_atom": -2.964, "band_gap_eV": 4.05, "least_direct_gap_eV": 4.05, "magnetic_order": "none"}, "measured": ["Measured at an unlisted temperature: a = 5.243 Å and c = 11.374 Å (Hazen et al., Journal of Physics and Chemistry of Solids, 1985; COD 9009627). The relaxed volume is 6.5% smaller. In the measured cell, the relaxed fractional coordinates put every atom within 0.08 Å of its measured place."], "notes_on_the_results": {"notes": ["Relaxed CaWO₄: space group I4_1/a, 12 atoms in the primitive cell, 12.18 Å³ per atom, 6.54 g/cm³", "Neighbours: Ca has 8 O (4 at 2.37 and 4 at 2.40 Å) [CaO₈ triangular dodecahedron]. W has 4 O at 1.79 Å [WO₄ tetrahedron, angles 107 to 114°]. O has 1 W at 1.79 Å and 2 Ca at 2.37 and 2.40 Å. The shortest Ca–W distance is 3.64 Å, Ca–Ca 3.77 Å and W–W 3.77 Å.", "Formation energy: −2.964 eV per atom, from fcc Ca (space group Fm-3m), bcc W (space group Im-3m) and O₂ molecules.", "Magnetism: no moments survive from a start with parallel spins.", "Band gap (LDA): 4.05 eV, direct, at Γ."]}, "run_times": {"this_calculation": ["LDA single point, 2 runs (12 atoms): 6 s (75 k-points, spin-polarised) and 10 s (245 k-points) on 4 vCPUs (Intel Xeon).", "LDA relaxation (12 atoms, 75 k-points, 6 steps): 15 s on 4 vCPUs (Intel Xeon).", "LDA single point with band energies, 2 runs (12 atoms, 75 k-points): 8 s (bands at 6 k-points) and 10 s (bands at 80 k-points) on 4 vCPUs (Intel Xeon).", "Together these used 3.3 vCPU-minutes."]}}